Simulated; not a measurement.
{"property": "adsorption energy", "adsorbate": "Al(NMe2)3", "adsorbate_name": "tris(dimethylamido)aluminium", "adsorbate_formula": "C6H18AlN3", "surface": "bare α-Al₂O₃(0001)", "series": ["Adsorption of compounds of Al on bare α-Al₂O₃(0001), changing the ligands", "Adsorption of Al(NMe2)3 on bare oxides, changing the oxide", "Adsorption of Al(NMe2)3 on α-Al₂O₃(0001), changing how the surface is ended"], "definition": "The energy of the slab with one adsorbate, less those of the relaxed clean slab and the free adsorbate, so that a negative one means binding. It has no zero-point, thermal or spin–orbit term.", "method": "Plane-wave PAW DFT, with a dipole correction and Gaussian smearing of 0.01 eV, extrapolated to none. r²SCAN+rVV10 relaxed the slabs at a cutoff of 570 eV with the Γ point. rev-vdW-DF2, RPBE-D3, HSE06-D3 and ωB97M-V are self-consistent single points on those structures, at 510 eV (570 for ωB97M-V). D3 is the dftd3 library's, with zero damping for RPBE and Becke–Johnson damping for HSE06. The free adsorbate is in a box, at Γ, relaxed from a conformer that the learned potential OrbMol chose. The DFT code's cutoffs are the middle of a smooth edge, and its single points have its search for lower electronic states. The slab's runs have no spin, and that with the adsorbate was tested for a magnetic state.", "slab": "The slab was cut from the bulk crystal, with 4 Al–O₃–Al layers, of which the lowest is held. Its back is bare and relaxed. Its cell has 56 Al and 84 O, and one adsorbate on one side, which is 0.73 per nm².", "search": "The learned potential PET-MAD with D3 and another learned potential proposed poses from 240 starts and 48 further moves. DFT took a few steps in 6 trials, and went on to relax 2. The search was for the whole molecule, and didn't look for its reactions, whose products may lie much lower. Starts were put in contact, so a barrier may lie between the gas and a structure here.", "known_errors": "Against 25 measured energies of small molecules on bare MgO, TiO₂ and ZnO, r²SCAN+rVV10 passed our check. It missed them by 0.12 eV on average (20% of their mean), always binding too strongly, and changes between like cases by 0.08 eV (23%). The other methods' errors in the energies were 9% in rev-vdW-DF2, 17% in RPBE-D3, 24% in HSE06-D3 and 19% in ωB97M-V. None of those adsorbates had Al, so this case counts as unchecked. In 76 adsorptions of molecules on silicon and, less often, its oxide and nitride, mostly weak ones, the mean differences from our values corrected to CCSD(T) were 8% (0.05 eV) for r²SCAN+rVV10, 10% for rev-vdW-DF2, 12% for ωB97M-V, 15% for RPBE-D3 and 17% for HSE06-D3. In 70 random cases, two searches that were at least as thorough as this one differed by over 0.05 eV in five (by up to 1.2 eV, or about 50%), and in a sixth only one of them found a minimum with the molecule whole. So a lower structure is missed in a few per cent or more. In 25 cases, 1.3 to 2 times the area moved the energy by 0.02 eV on average (1%), and 0.19 at most. In 27 cases on nine crystalline faces, a slab half as thick again moved it by 0.01 eV on average (1%) and 0.08 at most, but on rutile TiO₂(110) the thickness moved it by up to 0.3 eV (12%).", "notes": ["The energies count from a single molecule, but its vapour can be largely dimers or larger clusters, from which it would bind less strongly."], "doubts": ["Some of these results are doubtful; see the notes after them."], "adsorption_energy_eV": {"r²SCAN+rVV10": -6.55, "rev-vdW-DF2": -6.07, "RPBE-D3": -6.06, "HSE06-D3": -6.82, "ωB97M-V": -6.66}, "agreement": "The 5 functionals agree on the sign. They span 0.76 eV, or 12% of r²SCAN+rVV10's value.", "in_r²SCAN+rVV10": {"geometry": {"about": "A bond here is a distance within 0.4 Å of the sum of two covalent radii, or 0.3 Å with H.", "binding": "3 of its N are each bonded to 1 Al of the surface; its Al is bonded to 3 O of the surface.", "bonds_to_the_surface": {"adsorbate N (which had bonds to 2 C and 1 Al) to surface Al (which had bonds to 3 O)": {"ang": [1.93, 1.93, 1.93], "bond_index_ICOBI": [0.5, 0.5, 0.5]}, "adsorbate Al (which had bonds to 3 N) to surface O (which had bonds to 3 Al)": {"ang": [1.97, 1.97, 1.97], "bond_index_ICOBI": [0.35, 0.35, 0.35]}}, "height_of_its_lowest_Al_over_the_outermost_Al_and_O_ang": 1.32, "its_most_changed_bonds_free_and_adsorbed_ang": {"Al–N": [[1.777, 2.133], [1.777, 2.133], [1.777, 2.132]], "C–N": [[1.447, 1.481], [1.447, 1.481], [1.447, 1.481], [1.447, 1.477]]}, "largest_move_in_the_slab_but_for_H_ang": {"Al": 0.38}, "shortest_distance_to_its_periodic_images_ang": 5.78}, "parts_of_the_energy_eV": {"straining_the_slab": 2.17, "straining_the_adsorbate": 4.8, "between_its_periodic_images_without_the_slab": 0.0, "joining_the_two_in_those_shapes": -13.52}, "rVV10's_term_within_the_whole_eV": -0.84, "bader_charges_e": {"net_on_the_adsorbate's_atoms": 0.06, "at_its_closest_bonds_before_and_after": {"adsorbate N (which had bonds to 2 C and 1 Al)": [-1.51, -1.5], "surface Al (which had bonds to 3 O)": [2.55, 2.56], "adsorbate Al (which had bonds to 3 N)": [2.46, 2.53], "surface O (which had bonds to 3 Al)": [-1.71, -1.74]}}, "dipole_of_the_free_adsorbate_debye": 0.0, "shift_of_the_vacuum_level_on_adsorption_eV": -0.62, "other_relaxed_structures": [{"binding": "3 of its N are each bonded to 1 Al of the surface; its Al is bonded to 1 Al and 3 O of the surface.", "closest_bonds": ["adsorbate N (which had bonds to 2 C and 1 Al) to surface Al (which had bonds to 3 O), 1.94 Å", "adsorbate N (which had bonds to 2 C and 1 Al) to surface Al (which had bonds to 3 O), 1.94 Å"], "energy_from_the_same_zero_eV": -5.83}], "structure": {"about": "In Å, from the slab's nearest atom, with z along the outward normal.", "cell_ang": [[12.576, 0.0, 0.0], [-6.288, 10.891, 0.0], [0.0, 0.0, 31.0]], "adsorbate": ["Al 1.81 -2.03 0.86", "C 4.27 -2.21 2.72", "N 3.62 -1.33 1.73", "C 3.80 0.05 2.24", "H 3.66 -2.34 3.62", "H 4.48 -3.19 2.30", "H 5.23 -1.78 3.03", "H 3.32 0.77 1.58", "H 4.87 0.31 2.26", "H 3.41 0.16 3.25", "C 0.41 -4.07 2.72", "N 1.50 -3.95 1.73", "C 2.61 -4.79 2.24", "H 0.61 -3.48 3.62", "H 0.30 -5.12 3.02", "H -0.54 -3.76 2.29", "H 2.30 -5.85 2.26", "H 3.47 -4.73 1.58", "H 2.89 -4.51 3.25", "C -0.99 -1.34 2.24", "N 0.29 -0.80 1.73", "C 0.73 0.20 2.72", "H -1.37 -2.12 1.58", "H -1.75 -0.54 2.26", "H -0.89 -1.73 3.25", "H 1.48 0.87 2.29", "H 1.15 -0.26 3.62", "H -0.12 0.82 3.03"], "nearest_atoms_of_the_slab": ["Al 0.00 0.00 0.00", "Al 0.95 -4.61 0.00", "Al 4.47 -1.48 0.00", "O 1.62 -0.61 -0.49", "O 3.13 -2.57 -0.49", "O 0.68 -2.90 -0.49", "O -1.26 -0.99 -0.62", "O 4.23 0.11 -0.62", "O 2.44 -5.20 -0.62", "O 2.32 2.05 -0.50", "O 5.08 -4.51 -0.50", "O -1.98 -3.62 -0.50", "Al 1.81 -2.03 -1.89", "Al 2.72 0.55 -1.42", "Al 3.58 -4.10 -1.42", "Al -0.88 -2.53 -1.42", "Al 3.60 3.16 -0.48", "Al -3.59 -3.06 -0.48", "Al 5.40 -6.18 -0.48", "O -3.87 -1.40 -0.52", "O 5.19 2.58 -0.52", "O 4.10 -7.25 -0.52", "O -0.24 1.63 -0.49", "O -0.34 -5.63 -0.49", "O 6.00 -2.08 -0.49", "O 6.79 0.54 -0.50", "O -2.90 1.01 -0.50", "O 1.53 -7.62 -0.50"]}}, "orbital_levels_from_the_vacuum_eV": {"about": "A thin slab's edges differ from a thick crystal's, and may be those of either face. An empty level within 1.2 eV of the vacuum is left out.", "r²SCAN+rVV10": {"clean_slab_over_the_whole_zone": {"highest_filled": -6.63, "lowest_empty": -1.29}, "free_adsorbate": {"highest_filled": -4.85}, "with_the_adsorbate_on_the_mesh": {"highest_filled": -5.89, "shares_of_those_on_the_adsorbate": [0.59]}}, "HSE06": {"clean_slab_over_the_whole_zone": {"highest_filled": -7.37}, "free_adsorbate": {"highest_filled": -5.53}, "with_the_adsorbate_on_the_mesh": {"highest_filled": -6.57, "shares_of_those_on_the_adsorbate": [0.74]}}}, "notes_on_the_results": {"doubts": ["It counts as whole, but has 3 Al–N bonds stretched by over 18%, and so has gone part of the way to a reaction."]}, "runs_below": "They are those on the slab with its adsorbate, and any that ran out of memory. The references' had like inputs, and are left out with their warnings. The first steps were stopped after six on purpose, which the DFT code can call a failure.", "run_times": ["run in the DFT code that needed more memory: 45 s on 8 vCPUs (AMD EPYC).", "relaxations with a learned potential, and not DFT (168 atoms): 54 s on one shared H100.", "search for poses with the learned potential PET-MAD-S 1.6.0 and D3 (168 atoms): 1,768 s on 16 vCPUs (Intel Xeon).", "r²SCAN+rVV10 first steps from several poses in the DFT code, 2 runs (168 atoms): 183 to 271 s each on 8 vCPUs (AMD EPYC).", "r²SCAN+rVV10 relaxation, 2 runs (168 atoms): 38 to 130 s each on 8 vCPUs (AMD EPYC).", "r²SCAN+rVV10 single point, 2 runs (168 atoms): 126 to 226 s each on 8 vCPUs (AMD EPYC).", "rev-vdW-DF2 and RPBE single points (168 atoms): 45 s on 8 vCPUs (AMD EPYC).", "HSE06 single point (168 atoms): 13 s on one H200.", "ωB97M-V single point (168 atoms): 20 s on one H200."]}